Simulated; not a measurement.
{"formula": "CsRb2BP2", "space_group": "C2/c", "property": "relaxed structure and formation energy", "method": {"name": "r²SCAN+rVV10", "program": "dft"}, "notes": ["A learned potential took the relaxation's first steps, and DFT finished it. No distortion of lower symmetry was looked for, except any that an order of spins or orbitals brings, so the crystal may be unstable against one.", "The hull is built from a list of measured and predicted phases of these elements, in the same method. Most of those were relaxed by a learned potential and then loosely by DFT, which in a few left the potential's cell as it was.", "Our list of phases has no other structure of this formula, so none was compared.", "The gap in r²SCAN+rVV10 is typically 20 to 30% too narrow, by our tests."], "structure": {"cell": {"a": 9.771, "b": 9.043, "c": 9.609, "beta": 110.28}, "sites": [["Cs", "4e", 0, 0.1633, 0.25], ["Rb", "8f", 0.2107, 0.4498, 0.9836], ["B", "4e", 0, 0.7769, 0.25], ["P", "8f", 0.1198, 0.225, 0.6478]], "relaxed_in": "r²SCAN+rVV10", "before_relaxation": {"source": "a calculated one, made by putting other elements into a structure from the Materials Project or the Crystallography Open Database and relaxing it with the learned potential PET-OMat", "space_group": "C2/c", "cell": {"a": 10.074, "b": 9.317, "c": 9.574, "beta": 110.04}, "sites": [["Cs", "4e", 0, 0.1545, 0.25], ["Rb", "8f", 0.2016, 0.4508, 0.9771], ["B", "4e", 0, 0.7798, 0.25], ["P", "8f", 0.1252, 0.223, 0.656]]}}, "values": {"formation_energy_eV_per_atom": -0.558, "energy_above_hull_meV_per_atom": 1, "cohesive_energy_eV_per_atom": 3.2, "band_gap_eV": 2.03, "gap_is_direct": false, "least_direct_gap_eV": 2.35, "density_g_per_cm3": 3.14, "volume_Å3_per_atom": 33.18, "magnetic_order": "none", "dimensions_of_bonding": 3, "is_polar": false, "nearest_neighbours_Å": {"B–P": 1.77, "Rb–B": 3.21, "Cs–B": 3.49}, "neighbours": {"Cs": "1 B at 3.49 Å, 6 P (2 at 3.63, 2 at 3.64 and 2 at 3.93 Å) and 6 Rb (2 at 3.64, 2 at 4.28 and 2 at 4.30 Å)", "Rb": "2 B at 3.21 and 3.46 Å, 6 P at 3.46 to 4.07 Å, 3 Cs (1 at 3.64, 1 at 4.28 and 1 at 4.30 Å) and 1 Rb at 3.68 Å", "B": "2 P at 1.77 Å (179° apart), 4 Rb (2 at 3.21 and 2 at 3.46 Å) and 1 Cs at 3.49 Å", "P": "1 B at 1.77 Å, 5 Rb at 3.46 to 3.70 Å and 3 Cs (1 at 3.63, 1 at 3.64 and 1 at 3.93 Å)"}, "lowest_mixture_of_other_formulas": [{"formula": "Rb3BP2", "space_group": "C2/c", "share_of_atoms": 0.667, "formation_energy_eV_per_atom": -0.542, "structure_is_from": "the Materials Project"}, {"formula": "Cs3BP2", "space_group": "C2/c", "share_of_atoms": 0.333, "formation_energy_eV_per_atom": -0.593, "structure_is_from": "the Materials Project"}], "energy_above_that_mixture_meV_per_atom": 1}, "notes_on_the_results": {"notes": ["The formation energy is relative to bcc Cs, bcc Rb, α-rhombohedral B and black P (measured enthalpies usually start from red P or else from white P, which lies higher).", "No moments survive from a start with parallel spins.", "The band gap is indirect, from the zone-boundary point k = (1, 0, 0) to Γ. The least direct gap lies at a point near k = (0.58, 0, −0.45). Here k is in the reciprocal axes of the conventional cell."], "on_the_method": {"known_error": "On compounds with a large volume per atom in our tests, it missed measured formation enthalpies by 0.06 eV per atom and volumes by 1.7% on average. Its competing phases and elements may have used any of our builds. Put on one zero, their energies agreed within 0.13 meV per atom in nine of ten, but about one magnetic run in fifty ended in another state."}}, "run_times": {"relaxation_and_ground_state": ["The learned potential PET-MAD, first guess at the structure, which DFT may not use (12 atoms): 13 s on 4 vCPUs (AMD EPYC).", "r²SCAN+rVV10 single point (12 atoms, 30 k-points, spin-polarised): 21 s on 4 vCPUs (Intel Xeon).", "r²SCAN+rVV10 single point (12 atoms, 96 k-points): 8 s on 16 vCPUs (Intel Xeon).", "r²SCAN+rVV10 relaxation (12 atoms, 30 k-points, 5 steps): 9 s on 16 vCPUs (Intel Xeon).", "r²SCAN+rVV10 single point with band energies, 2 runs (12 atoms, 30 k-points): 7 s (bands at 30 k-points) and 21 s (bands at 72 k-points) on 16 vCPUs (Intel Xeon).", "r²SCAN+rVV10 single point with band energies (12 atoms, 30 k-points, bands at 15 k-points): 18 s on 4 vCPUs (Intel Xeon).", "Together these used 15 vCPU-minutes."]}}